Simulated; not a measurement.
{"film": "amorphous In–Ga–Zn oxide (In:Ga:Zn = 1:2:1)", "defect": "a proton", "series": "Protons in whole cells of amorphous In–Ga–Zn oxides, from film to film", "method": "Plane-wave PAW DFT in our DFT code, at the one k-point (¼, ¼, ¼) and at the film's own fixed lattice. r²SCAN found the structures, with the middle of a smooth cutoff at 330 eV in the searches and then at 540 eV. HSE06, DD-PBE0 and HISS are single points at those structures, at 510 eV. DD-PBE0 has 1/ε∞ = 0.287 of exact exchange, by the film's calculated ε∞, and HISS is a double range-separated hybrid. An even number of electrons was relaxed without spin, and then tested for a lower magnetic state in r²SCAN, but not in the hybrids. \"HSE06, relaxed\" has each structure converged again in HSE06. The search alone was at the k-point (½, ½, ½). A site is named by the metals about its O in the perfect film. The proton was relaxed from three starts on every O, and from more on the lower ones, with no anneal of the film. The hydride was relaxed in holes throughout the cell, and again about the lowest. A minimum or a hop wasn't kept if its atoms that move over 0.5 Å are 20 or more, and form a chain across the cell, and so join their own images. A glass can relax for good when it's disturbed. So at low or limiting minima the defect was undone and the film relaxed, and any gain of over 0.05 eV was added back there, and at each minimum that is nearer to that film than to the first. That test can miss a gain, so a low site may still owe some of its depth to one. It can also find a gain that a form hadn't taken, which puts that form too high. At −1, H was also searched throughout the cell as a hydroxyl beside two electrons that metals trap, mostly by drawing two metals together as the O between them made way. That search was at (¼, ¼, ¼), and passed over any form whose undoing left the glass itself lower. Each such form has its own correction for images. It had no hops, so how fast it arises is unknown. The table's energies are r²SCAN single points at 540 eV on the search's structures. An O's lowest minimum may also be one that the search for hops came upon, and the low sites were searched hardest. The cell's lowest were relaxed again at 540 eV. A linear fit of ours, of the hybrids' energies to interatomic distances, then picked any further minima of charge +1 that a hybrid might put under the lowest, and up to three of those were converged too. One was passed over if it lay in another relaxed film, or if its own or a neighbour's undoing showed a gain in r²SCAN, or by that fit one of over half its depth in a hybrid. No value is the fit's. A formation energy has the Fermi level at the same method's conduction edge, with the atoms at rest, counts O from ½O₂ and H from ½H₂, and has Kumagai and Oba's correction for a charge's images, as the mean over the cell's converged structures at that charge. The level is the Fermi level at which the lowest forms that were found at the two charges tie, wherever they lie in the cell. It's counted from that edge, so one in the gap is negative. Lengths, charges and harmonic wavenumbers are r²SCAN's. In, Ga and Zn count as bonded to O within 2.65, 2.35 and 2.5 Å, and to H within 2.45, 2.2 and 2.25. A bond to O is broken or made if it passes that by 0.15 Å on both sides.", "film's_making": "The film is modelled by 8 cubic, periodic and stoichiometric cells of 171 atoms, with no surface and no hydrogen of their own. A learned potential cooled each from a melt, at 10 K/ps from 1,900 to 700 K, at no pressure. r²SCAN relaxed the cells to zero pressure, though a cube keeps a shear stress of about 1 GPa, and aged them: it put a vacancy (neutral, and +2) or a proton at each O, or a hydride beside each metal atom, relaxed, undid that and relaxed again, and kept any form that was over 0.04 eV lower with no O–O or metal–metal bond. A wider search can still find lower ones. A sputtered or ALD film isn't made so, and its structure may differ.", "known_errors": "In six cells of different compositions, r²SCAN's search for the proton went on with more starts at every O and about 70% more hops, which lowered the lowest site in one, by 0.06 eV. An anneal by a learned potential, of 32 ps at up to 900 K, then led to a deeper site in two, by 0.12 and 0.18 eV (9 and 15% of the long-range barrier), or in all six, by up to 0.5, if changes that span the cell count. None of those cells was of lowered density. Some of a site's depth in a hybrid may be a gain of the film's that r²SCAN lacks. The remaining tests were of defects at single sites in such films. Forms in five compositions were relaxed again in cells eight times as large, in r²SCAN at the lower cutoff and with no new search. Some bare vacancies then gave their electrons to the band, and fell by 0.4 to 1.5 eV (30% of r²SCAN's gap or more), so the small cell can hold forms that a film wouldn't. They were all three neutral ones whose filled level lay within 0.3 eV of the conduction edge, three of 13 from there to 0.7, and seven of nine at +1 within 0.6, but none of 13 deeper forms. With electrons kept at the defect, 39 levels moved by 0.05 eV (root mean square; 4% of that gap), and 81 formation energies by 0.06, but 20 others, in which more than five atoms move over 0.5 Å, by 0.18 (15%). At the same structures, 16 r²SCAN levels differed in VASP by 0.04 eV, and 40 formation energies by 0.07 (root mean squares; 3 and 5% of the gap). From each method's conduction edge, 29 levels lay on average 0.57 eV higher in r²SCAN than in the RPA with G₀W₀'s edge, and 0.40 higher in HSE06 (19 and 14% of G₀W₀'s gap). DD-PBE0's and HISS's differed from the RPA's by 2 and 5% of it (root mean squares), though their gaps are 17% wider. Those tests were made before the hydroxyl was searched at −1. With about twice the starts its energy stayed within 0.05 eV at 17 of 24 sites, fell at six, by up to 0.3 eV (about 25% of r²SCAN's gap), and rose at one, by 0.4. A site then also starts from the whole cell's other minima, which lowered about one in eight, by a median of 0.3 eV and up to 1.2. Others may be missed by as much. In cells eight times as large, 20 forms with two electrons trapped beside one H were relaxed again too. Five of the nine whose filled level lay over r²SCAN's conduction edge or within 0.3 eV of it gave them to the band, but none of 11 deeper ones. With their electrons kept, their levels moved by 0.05 eV (root mean square; 3% of r²SCAN's gap). With the hydroxyl, 13 r²SCAN levels differed in VASP by 0.02 eV (2% of the gap), and 11 lay on average 0.57 eV over the RPA's, HSE06's 0.36 over, DD-PBE0's 0.04 under and HISS's 0.06 over (19, 12, 1 and 2% of G₀W₀'s gap). The correction for images puts its whole charge at the H, which by a model of two point charges lowers its level by about 0.02 eV.", "lab_check": "We found no measured thermodynamic level or formation energy of this defect in an amorphous film, so those and their trends with composition are unchecked. r²SCAN and HSE06 make H a shallow donor in crystalline ZnO, In₂O₃ and β-Ga₂O₃, as H or muonium is observed to be, while DD-PBE0 and HISS put its (+1/−1) level 0.3 eV under β-Ga₂O₃'s conduction edge. In dense amorphous InGaZnO₄ each method makes the lowest H⁺ stabler than the lowest H⁻ up to the conduction edge, in all eight cells, and in HSE06 no neutral atom was stable at any of 58 sites, as measured carriers and muons imply. A hydroxyl beside two trapped electrons, which was searched after that check, is stabler than the cell's lowest H⁺ at the edge in one of them in DD-PBE0 and HISS, and in none in r²SCAN or HSE06. With no bar set, H⁻'s filled level there (at the 50 or so sites where it stood out from the valence band) was on average 27% shallower in HSE06 than a measured state that grows with H but may be OH's, and 3 to 6% deeper in HISS and DD-PBE0. Five of hydrogen's harmonic wavenumbers in crystalline ZnO and In₂O₃ were 5.3% from measured ones in r²SCAN (root mean square, with the stretches' anharmonicity taken out), which just misses our bar of 5%. HSE06's gap of amorphous InGaZnO₄ is 21% under measured ones, and DD-PBE0's and HISS's are 8 to 9% over.", "cell": {"name": "cell 2", "atoms": "In18 Ga36 Zn18 O99", "side_Å": 12.88, "film's_density_g/cm³": 5.66, "defects_per_cm³": "5e+20"}, "table_in_r²SCAN": {"columns": "the O and its metals; and at its lowest minimum, H's distances to that O and to the next in Å, the furthest move of an atom of the film in Å, and the energy. Energies are in eV, over the table's lowest.", "rows": ["72 InGaZn2 1.001 1.75 1.1 1.09", "73 In2Ga2 1.027 1.50 0.6 1.28", "74 InGaZn2 1.052 1.45 0.8 1.62", "75 InGa2Zn 0.995 1.70 0.4 1.52", "76 InGa2 0.969 2.41 0.9 0.94", "77 In2GaZn 0.978 2.04 0.9 0.37", "78 InZn3 0.976 2.02 1.2 0.85", "79 In2Ga 1.028 1.55 0.6 1.25", "80 InGa2 1.017 1.60 0.7 1.17", "81 InGaZn2 0.965 2.40 1.1 1.01", "82 Ga2Zn 1.018 1.56 0.7 0.88", "83 In2Ga 0.966 2.32 1.8 0.07", "84 InGaZn 0.994 1.78 1.0 0.87", "85 Ga3 1.017 1.52 1.1 0.52", "86 In2Ga 0.988 1.83 0.5 0.89", "88 InGaZn2 0.978 1.98 0.7 0.69", "89 InGa2 1.011 1.75 0.7 1.03", "90 InGa3 1.008 1.61 0.6 0.77", "91 InZn2 0.983 1.84 0.8 0.81", "92 Ga2Zn 0.998 1.67 0.7 0.51", "93 Ga3 1.012 1.54 0.7 0.61", "94 InGaZn2 0.967 2.64 0.8 0.90", "95 InZn3 0.984 1.77 1.1 0.17", "96 In2Ga2 0.998 1.58 0.6 0.73", "97 Ga3 0.982 1.76 1.0 1.27", "98 InGaZn 1.004 1.57 1.4 0.00", "99 InGa2 1.042 1.55 0.4 1.15", "100 GaZn2 0.977 2.09 0.6 0.81", "101 GaZn3 1.005 1.65 0.6 1.47", "102 InGa2 0.990 1.87 0.6 1.59", "103 Ga2Zn 0.981 2.03 0.8 1.33", "104 In2Ga 0.988 1.81 0.3 1.03", "105 In2Ga 0.987 1.83 1.0 1.03", "106 InGa2Zn 1.038 1.49 0.5 1.21", "107 InGaZn 0.971 2.35 0.6 0.97", "108 Ga2Zn 0.969 2.50 0.3 1.65", "109 In2Ga 0.976 2.19 0.8 1.00", "110 InGa3 1.099 1.30 0.7 0.86", "111 Ga2Zn2 0.983 1.91 1.0 0.96", "112 In2GaZn 0.998 1.81 1.0 1.21", "113 Ga2Zn 0.998 1.58 0.7 0.66", "114 In3Ga 0.990 1.76 0.9 0.76", "115 InGa3 0.990 1.75 0.5 0.75", "116 Ga2Zn 0.976 1.76 0.5 0.86", "117 In2GaZn 0.965 2.43 1.0 1.28", "119 InGa2 0.983 1.92 0.8 0.91", "120 Ga2Zn 0.974 2.24 0.6 1.47", "121 InGaZn 0.972 2.03 0.9 0.82", "122 InGa2 0.979 2.15 0.6 1.44", "123 Ga3 1.003 1.62 1.0 1.55", "124 Ga2Zn 0.980 1.88 0.6 1.73", "125 InGa2 0.990 1.87 0.3 1.22", "126 In2Ga 0.972 2.41 0.3 1.43", "127 Ga3 0.982 2.04 0.7 1.16", "128 In2GaZn 0.973 2.33 1.1 1.04", "129 Ga2Zn2 0.984 2.19 0.6 1.23", "130 Ga3 1.010 1.73 0.7 0.93", "131 InGaZn 0.992 1.69 0.6 0.68", "132 In2Ga 0.982 1.72 0.4 0.93", "133 In2Ga 1.063 1.45 0.5 1.54", "134 In2GaZn 1.016 1.66 1.2 1.21", "135 InGaZn2 1.016 1.61 1.1 0.70", "136 InGa2 1.011 1.71 1.1 1.20", "137 In2Ga 0.998 1.82 0.2 1.67", "138 InGa2 1.001 1.79 0.9 0.64", "139 Ga3 0.978 2.07 0.7 1.56", "140 Ga2Zn 1.006 1.77 0.6 1.38", "141 Ga2Zn 1.013 1.62 1.1 0.68", "142 InGaZn2 0.974 1.85 0.6 0.92", "143 In2GaZn 1.011 1.65 0.6 1.22", "144 InGaZn 0.972 1.92 0.9 0.65", "145 Ga2Zn2 1.003 1.60 0.7 0.73", "146 Ga3 0.998 1.88 0.4 1.26", "147 Ga2Zn2 1.026 1.56 1.1 1.10", "148 InGa2 0.974 2.31 0.6 1.17", "149 In2Zn 0.987 1.79 1.0 0.53", "150 Ga2Zn 0.976 2.10 0.3 1.68", "151 InGaZn 0.988 1.67 0.7 0.19", "152 In2Ga2 1.005 1.73 0.7 1.98", "153 InGaZn 0.978 2.05 0.7 0.90", "155 In2Ga 0.971 2.19 1.0 0.51", "156 In2GaZn 1.004 1.67 0.7 1.15", "157 InGa2 0.971 2.53 0.3 1.55", "158 InGa2 1.036 1.46 0.8 0.74", "159 GaZn3 1.057 1.47 0.7 1.21", "160 In2GaZn 1.000 1.71 0.8 0.64", "161 GaZn2 0.980 1.95 0.2 1.24", "162 InGaZn2 0.977 2.14 0.8 1.07", "163 InGaZn 1.020 1.60 0.6 0.89", "164 Ga2Zn 0.975 2.38 0.6 1.24", "165 In2Ga2 0.991 1.63 0.4 1.24", "166 Ga2Zn 1.007 1.80 0.3 1.38", "167 InGaZn 1.013 1.74 0.8 1.49", "168 InGa2 0.991 1.80 0.5 1.49", "169 InGaZn2 0.973 2.06 1.2 0.55", "170 InGaZn 0.971 2.24 0.6 0.99"], "mean_eV": 1.03, "standard_deviation_eV": 0.38, "mean_by_metals_eV": {"InGaZn": "0.77 at 11 sites", "InGa3": "0.79 at 3 sites", "InGaZn2": "0.95 at 9 sites", "Ga2Zn2": "1.00 at 4 sites", "In2GaZn": "1.01 at 8 sites", "In2Ga": "1.03 at 11 sites", "Ga3": "1.11 at 8 sites", "InGa2": "1.16 at 14 sites", "Ga2Zn": "1.19 at 13 sites", "In2Ga2": "1.31 at 4 sites"}}, "O_on_which_no_minimum_was_kept": {"InGa2": 2, "In2Ga": 1}, "cell's_gap_eV": {"r²SCAN": 1.57, "HSE06": 2.7, "DD-PBE0": 3.76, "HISS": 3.63, "HSE06, relaxed": 2.75}, "lowest_at_charge_+1": [{"site": "O 98 (InGaZn)", "its_metals_in_the_perfect_film_(and_how_many_O_each_has)": "Ga at 1.83 Å (4 O), In at 2.06 Å (5 O), Zn at 2.19 Å (5 O)", "hydrogen_is": "a hydroxyl", "hydrogen": [{"nearest_O_Å": 1.003, "next_O_Å": 1.57, "between_those_O_Å": 2.51, "nearest_O's_metals": "Ga at 1.85 Å (4 O), In at 2.11 Å (6 O)", "Bader_charge_e": 0.65}], "H's_wavenumbers_cm⁻¹": [2942, 1146, 906], "film's_change": {"furthest_move": "O by 1.44 Å", "move_over_0.5_Å": "2 O and 1 Zn", "bonds_broken": "3 Zn–O", "bonds_made": "1 In–O and 1 Zn–O"}, "atoms_within_3.5_Å_xyz": "H 0.00 0.00 0.00; O -0.25 -0.39 -0.89; O 0.81 0.96 0.95; Ga -1.94 -1.00 -1.30; Ga 0.56 2.48 -0.15; In 1.30 -1.66 -1.55; O -1.17 -1.48 1.85; O 2.42 -1.29 0.40; Ga 2.53 0.22 1.36; O -1.23 2.60 -0.47; O -3.06 0.47 -1.09; Ga -0.79 -3.11 0.86; O -1.99 -2.66 -0.57; O 1.32 0.10 -3.13; O 0.76 -3.33 -0.21; Zn -2.47 2.15 1.03", "formation_energy_eV": {"r²SCAN": -1.28, "HSE06": -1.05, "DD-PBE0": -0.63, "HISS": -0.77, "HSE06, relaxed": -1.01}, "notes": ["This site came from another search of the cell, and was added once this one had ended. No hop from it or form at −1 about it was tried here, so the long-range barrier and D hold only once it's in equilibrium with the other sites. The lowest way out of it that a search at a single site found was 0.93 eV high in r²SCAN."]}, {"site": "O 98 (InGaZn)", "its_metals_in_the_perfect_film_(and_how_many_O_each_has)": "Ga at 1.83 Å (4 O), In at 2.06 Å (5 O), Zn at 2.19 Å (5 O)", "hydrogen_is": "a hydroxyl", "hydrogen": [{"nearest_O_Å": 1.003, "next_O_Å": 1.54, "between_those_O_Å": 2.49, "nearest_O's_metals": "Ga at 1.85 Å (4 O), In at 2.08 Å (5 O)", "Bader_charge_e": 0.65}], "H's_wavenumbers_cm⁻¹": [2913, 1151, 882], "film's_change": {"furthest_move": "Zn by 0.75 Å", "move_over_0.5_Å": "2 Zn and 4 O", "bonds_broken": "1 In–O, 1 Ga–O and 3 Zn–O", "bonds_made": "1 Ga–O and 3 Zn–O"}, "atoms_within_3.5_Å_xyz": "H 0.00 0.00 0.00; O -0.33 -0.40 -0.86; O 0.84 0.95 0.88; Ga 0.50 2.50 -0.21; Ga -2.06 -0.94 -1.24; O -1.27 -1.43 1.83; In 1.01 -1.59 -1.91; O -1.28 2.52 -0.61; Ga 2.57 0.36 1.42; O 0.79 -3.04 -0.22; Ga -0.83 -3.03 0.84; O -3.25 0.33 -0.64; Zn -2.65 1.91 0.74; O 1.15 0.22 -3.22; O -2.05 -2.70 -0.66", "formation_energy_eV": {"r²SCAN": -1.23, "HSE06": -0.98, "DD-PBE0": -0.53, "HISS": -0.56, "HSE06, relaxed": -0.95}}, {"site": "O 83 (In2Ga)", "its_metals_in_the_perfect_film_(and_how_many_O_each_has)": "Ga at 1.89 Å (5 O), In at 2.10 Å (5 O), In at 2.18 Å (6 O)", "hydrogen_is": "a hydroxyl", "hydrogen": [{"nearest_O_Å": 0.966, "next_O_Å": 2.32, "between_those_O_Å": 3.19, "nearest_O's_metals": "In at 2.12 Å (6 O), In at 2.31 Å (6 O)", "Bader_charge_e": 0.58}], "H's_wavenumbers_cm⁻¹": [3738, 760, 623], "film's_change": {"furthest_move": "O by 1.80 Å", "move_over_0.5_Å": "5 O", "bonds_broken": "1 In–O, 3 Ga–O and 2 Zn–O", "bonds_made": "4 In–O and 1 Ga–O"}, "atoms_within_3.5_Å_xyz": "H 0.00 0.00 0.00; O 0.10 0.07 -0.96; O -1.00 -1.00 1.85; O 0.91 1.18 2.03; In 2.11 0.36 -1.55; Ga -0.75 0.66 2.71; In -0.59 2.01 -2.01; O -2.21 1.91 -0.67; O 2.02 2.31 -0.44; Ga 0.26 -2.41 2.10; O 1.86 -1.51 2.15; Ga 1.29 2.81 1.15; O 1.68 -1.87 -2.32; Ga -2.74 -1.54 1.41; O 3.47 -0.39 -0.18", "formation_energy_eV": {"r²SCAN": -1.21, "HSE06": -1.05, "DD-PBE0": -0.65, "HISS": -0.86, "HSE06, relaxed": -1.0}, "notes": ["This site came from another search of the cell, and was added once this one had ended. No hop from it or form at −1 about it was tried here, so the long-range barrier and D hold only once it's in equilibrium with the other sites. The lowest way out of it that a search at a single site found was 1.06 eV high in r²SCAN."]}], "lowest_H⁻_at_charge_−1,_from_163_starts": [{"hydrogen_is": "H on metal", "hydrogen": [{"nearest_O_Å": 2.465, "its_metals": "Ga at 1.81 Å (4 O), In at 1.91 Å (5 O)", "Bader_charge_e": -0.47}], "H's_wavenumbers_cm⁻¹": [1335, 1121, 862], "film's_change": {"furthest_move": "O by 0.63 Å", "move_over_0.5_Å": "2 O and 1 Zn", "bonds_broken": "1 In–O, 2 Ga–O and 2 Zn–O", "bonds_made": "2 Ga–O and 1 Zn–O"}, "atoms_within_3.5_Å_xyz": "H 0.00 0.00 0.00; Ga -0.93 -0.75 1.36; In -1.22 1.25 -0.76; Zn 1.60 1.76 -0.30; O -0.74 -2.33 0.31; O 0.03 2.45 0.65; O -2.29 0.52 0.96; O 0.12 0.15 2.59; O 0.62 -1.47 -2.05; Ga -1.04 -2.00 -1.49; O 2.19 0.68 -1.80; O -2.20 -0.60 -1.85; O -0.37 1.24 -2.68; O 2.41 -1.75 0.31; Ga 0.07 1.96 2.45; O 3.02 0.97 0.81; Ga 0.95 0.03 -3.22; Ga 1.99 -2.41 -1.35", "formation_energy_eV": {"r²SCAN": 0.78, "HSE06": 0.59, "DD-PBE0": 0.13, "HISS": 0.19, "HSE06, relaxed": 0.55}}, {"hydrogen_is": "H on metal", "hydrogen": [{"nearest_O_Å": 2.479, "its_metals": "Ga at 1.84 Å (4 O), In at 1.92 Å (5 O)", "Bader_charge_e": -0.47}], "H's_wavenumbers_cm⁻¹": [1294, 1049, 869], "film's_change": {"furthest_move": "O by 1.36 Å", "move_over_0.5_Å": "1 O", "bonds_broken": "1 Zn–O", "bonds_made": "1 In–O"}, "atoms_within_3.5_Å_xyz": "H 0.00 0.00 0.00; Ga -0.99 -0.76 1.34; In -1.24 1.24 -0.77; Zn 1.60 1.73 -0.37; O -0.78 -2.34 0.29; O 0.00 2.42 0.64; O -2.33 0.47 0.89; O 0.63 -1.36 -2.08; O -0.05 0.16 2.67; Ga -1.01 -1.98 -1.54; O -2.20 -0.61 -1.89; O 2.40 -1.86 0.33; O 2.85 0.79 0.77; O -0.46 1.32 -2.74; O 2.16 0.91 -2.03; Ga 0.06 1.96 2.44; Ga 1.95 -2.38 -1.37; Ga 0.95 0.25 -3.28", "formation_energy_eV": {"r²SCAN": 0.83, "HSE06": 0.68, "DD-PBE0": 0.21, "HISS": 0.3, "HSE06, relaxed": 0.63}}], "level_(+1/−1)_with_H⁻_alone_at_−1,_from_the_conduction_edge_eV": {"r²SCAN": 1.03, "HSE06": 0.82, "DD-PBE0": 0.39, "HISS": 0.53, "HSE06, relaxed": 0.78}, "methods_agree_on_its_sign": true, "lowest_hydroxyls_beside_two_trapped_electrons_at_charge_−1,_from_386_starts": [{"hydrogen_is": "a hydroxyl", "hydrogen": [{"nearest_O_Å": 1.0, "next_O_Å": 1.7, "between_those_O_Å": 2.68, "nearest_O's_metals": "Ga at 1.87 Å (5 O), In at 2.25 Å (6 O)", "Bader_charge_e": 0.61}], "trapped_electrons": {"of_the_highest_filled_level": "In with 4 O has 22% (and gains 0.64 e), Zn with 3 O has 19% (and gains 0.45 e)", "closest_of_those_metals": "In–Zn at 2.60 Å, against 3.27 in the perfect film"}, "H's_wavenumbers_cm⁻¹": [3039, 1238, 846], "film's_change": {"furthest_move": "O by 2.33 Å", "move_over_0.5_Å": "6 O, 1 In, 1 Zn and 1 Ga", "bonds_broken": "2 In–O, 2 Ga–O and 3 Zn–O", "bonds_made": "1 In–O, 4 Ga–O and 2 Zn–O"}, "atoms_within_3.5_Å_xyz": "H 0.00 0.00 0.00; O 0.68 0.69 -0.25; O -0.78 -1.42 0.52; Ga 2.06 -0.09 0.75; Zn -2.42 -0.51 -0.25; O -1.80 1.03 -1.45; Zn -0.32 0.35 -2.65; O 1.26 0.48 2.42; In -0.24 2.68 -0.74; O 0.27 -1.42 -2.54; O 1.98 -1.84 1.42; In -0.55 -2.80 -1.08; In 0.14 -2.34 2.24; Ga 0.06 1.83 2.69; O 3.15 -0.92 -0.78; O -0.18 3.10 1.37; O -1.59 0.99 2.86; O 0.57 2.14 -2.65", "formation_energy_eV": {"r²SCAN": 0.15, "HSE06": -0.09, "DD-PBE0": -0.51, "HISS": -0.31, "HSE06, relaxed": -0.14}, "notes": ["The film doesn't go back once this form is undone, but in r²SCAN stays 0.92 eV over where it began, which could hide a gain of its own."]}, {"hydrogen_is": "a hydroxyl", "hydrogen": [{"nearest_O_Å": 0.972, "next_O_Å": 2.21, "between_those_O_Å": 3.15, "nearest_O's_metals": "In at 2.15 Å (6 O), In at 2.36 Å (6 O), In at 2.47 Å (6 O)", "Bader_charge_e": 0.6}], "trapped_electrons": {"of_the_highest_filled_level": "Ga with 3 O has 19% (and gains 0.63 e), Ga with 3 O has 18% (and gains 0.59 e)", "closest_of_those_metals": "Ga–Ga at 2.46 Å, against 3.26 in the perfect film"}, "H's_wavenumbers_cm⁻¹": [3627, 796, 764], "film's_change": {"furthest_move": "O by 3.09 Å", "move_over_0.5_Å": "10 O, 1 Ga and 1 Zn", "bonds_broken": "1 In–O, 6 Ga–O and 3 Zn–O", "bonds_made": "6 In–O, 3 Ga–O and 1 Zn–O"}, "atoms_within_3.5_Å_xyz": "H 0.00 0.00 0.00; O 0.20 0.13 -0.94; O -0.79 -0.78 1.91; O 1.24 1.09 2.02; In 2.28 0.53 -1.32; O -1.99 2.02 -0.56; In -0.41 2.18 -1.93; Ga -0.40 0.96 2.92; Ga 0.39 -2.22 2.23; In -0.19 -1.42 -2.84; Ga -2.53 -1.32 1.61; O 2.18 2.46 -0.28; O 1.89 -1.74 -2.12; O 2.06 -1.48 2.38", "formation_energy_eV": {"r²SCAN": 0.47, "HSE06": 0.26, "DD-PBE0": -0.19, "HISS": -0.1, "HSE06, relaxed": 0.23}, "notes": ["The film doesn't go back once this form is undone, but in r²SCAN stays 1.29 eV over where it began, which could hide a gain of its own."]}], "that_level_with_the_lower_of_H⁻_and_a_hydroxyl_beside_two_trapped_electrons_eV": {"r²SCAN": 0.71, "HSE06": 0.48, "DD-PBE0": 0.07, "HISS": 0.27, "HSE06, relaxed": 0.43}, "methods_agree_on_that_one's_sign": true, "notes": ["In the search, the defect was undone at 68 minima of charge +1, and the film gained under 0.05 eV at each, in r²SCAN."], "run_times": ["rough r²SCAN relaxations of a search, in our DFT code, 181 runs (171 to 172 atoms): 67 to 3,340 s each on 4 vCPUs (AMD EPYC, Intel Xeon).", "r²SCAN single points at the search's sites, with the search for lower states, in our DFT code, 4 runs (172 atoms): 93 to 109 s each on one H200.", "rough r²SCAN relaxations of a search, in our DFT code, 4 runs (171 to 172 atoms): 46 to 71 s each on 8 vCPUs (AMD EPYC, Intel Xeon).", "r²SCAN single points at the search's sites, with the search for lower states, in our DFT code (172 atoms): 17 s on one H100.", "r²SCAN relaxation and single point, in our DFT code, 11 runs (171 to 172 atoms): 12 to 21 s each on one H200.", "single points in HSE06, DD-PBE0, HISS, with the search for lower states, in our DFT code, 21 runs (171 to 172 atoms): 38 to 89 s each on one H200.", "HSE06 relaxation and single point, in our DFT code, 11 runs (171 to 172 atoms): 21 to 31 s each on one H200.", "single points in r²SCAN, HSE06, DD-PBE0, HISS, with the search for lower states, in our DFT code (171 atoms): 134 s on one H200.", "single points in HSE06, with the search for lower states, in our DFT code (171 atoms): 43 s on one H200.", "the whole cell's rough r²SCAN force constants, by finite differences, in our DFT code, 17 runs (172 atoms): 123 to 175 s each on one H200.", "r²SCAN saddle search and single point, in our DFT code, 10 runs (172 atoms): 12 to 19 s each on one H200.", "HSE06 saddle search and single point, in our DFT code, 10 runs (172 atoms): 27 to 60 s each on one H200.", "the molecule H₂ in each method, in our DFT code (2 atoms): 43 s on one H200.", "r²SCAN relaxation and single point, in our DFT code, 9 runs (171 to 172 atoms): 14 to 24 s each on one H100.", "single points in HSE06, DD-PBE0, HISS, with the search for lower states, in our DFT code, 13 runs (171 to 172 atoms): 40 to 74 s each on one H100.", "HSE06 relaxation and single point, in our DFT code, 6 runs (172 atoms): 25 to 42 s each on one H100.", "the whole cell's rough r²SCAN force constants, by finite differences, in our DFT code, 4 runs (172 atoms): 143 to 158 s each on one H100.", "r²SCAN saddle search and single point, in our DFT code (172 atoms): 678 s on 8 vCPUs (Intel Xeon).", "HSE06 saddle search and single point, in our DFT code (172 atoms): 47 s on one H100.", "r²SCAN relaxation and single point, in our DFT code, 5 runs (171 to 172 atoms): 162 to 366 s each on 8 vCPUs (AMD EPYC, Intel Xeon).", "r²SCAN force constants by finite differences, in our DFT code, 9 runs (172 atoms): 13 to 23 s each on one H200.", "r²SCAN force constants by finite differences, in our DFT code, 2 runs (172 atoms): 20 to 31 s each on one H100.", "r²SCAN force constants by finite differences, in our DFT code, 3 runs (172 atoms): 328 to 688 s each on 8 vCPUs (AMD EPYC, Intel Xeon)."]}